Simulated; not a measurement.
{"formula": "CaAuIn2", "space_group": "Cmcm", "property": "electric field gradients and quadrupole couplings", "method": {"name": "r²SCAN", "program": "dft", "known_error": "These runs use's own PAW data, which differ from the ground state's."}, "notes": ["The gradients are for atoms at rest. Vzz is the tensor's principal value of largest size. A coupling is the size of eQVzz/h, for the isotope's tabulated quadrupole moment Q (Stone, IAEA, INDC(NDS)-0833, 2021).", "Spin–orbit coupling is left out, which can move the gradients at and beside Au and In. In our tests it moved some heavy elements' by next to nothing, and Bi's in Bi₂Se₃ by over half."], "caution": "Some of these results are doubtful; see the notes after them.", "structure": {"cell": {"a": 4.581, "b": 10.868, "c": 7.596}, "sites": [["Ca", "4c", 0, 0.0749, 0.25], ["Au", "4c", 0, 0.7891, 0.25], ["In", "8f", 0, 0.3646, 0.0507]], "relaxed_in": "r²SCAN", "starting_structure": "a measured one from the Crystallography Open Database"}, "values": {"sites": {"Ca": {"Vzz_1e21_V_per_m2": 2.08, "asymmetry": 0.73, "isotope": "43Ca", "quadrupole_coupling_size_MHz": 2.05, "highest_NQR_line_MHz": 0.415}, "Au": {"Vzz_1e21_V_per_m2": -6.36, "asymmetry": 0.48, "Vzz_axis": "along a", "isotope": "197Au", "quadrupole_coupling_size_MHz": 84.1, "highest_NQR_line_MHz": 43.6}, "In": {"Vzz_1e21_V_per_m2": 5.33, "asymmetry": 0.55, "isotope": "115In", "quadrupole_coupling_size_MHz": 99.4, "highest_NQR_line_MHz": 16.2}}}, "ground_state": {"method": "r²SCAN", "program": "dft", "energy_above_hull_meV_per_atom": 0, "magnetic_order": "none"}, "notes_on_the_results": {"notes": ["By Löwdin's projections in the DFT code, Au's d orbitals hold 9.60 electrons, and dxy + dx²−y² − (dxz + dyz)/2 − dz² is 0.00, with z along the axis of Vzz. These counts move charge from anions to cations, so they compare only between sites with like neighbours, and to about 0.03 electron. A positive imbalance makes Vzz more positive, but uneven p orbitals, which aren't counted, often outweigh it.", "The gradient at Au is less sure than the known error says. Those of linear gold(I) were 11 to 38% too small, and those of square-planar gold(III) up to 1.9 mm/s off, most of all where the measured one is near zero.", "At Ca and In, a coarser mesh of k-points may change the gradient by up to a quarter, or by 0.04 × 10²¹ V/m² where it is small."]}, "run_times": {"this_property": ["r²SCAN single point with electric field gradients (8 atoms, 2,240 k-points): 88 s on 4 vCPUs (Intel Xeon).", "r²SCAN single point with electric field gradients on a coarser k-mesh as a check (8 atoms, 960 k-points): 74 s on 4 vCPUs (Intel Xeon).", "r²SCAN single point (8 atoms, 540 k-points): 15 s on 4 vCPUs (AMD EPYC).", "Together these used 12 vCPU-minutes."]}}